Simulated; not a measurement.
{"formula": "ScIn3", "space_group": "Pm-3m", "property": "surface energy and work function", "of": {"face": "(1 0 0)", "terminations": ["2 In, with ScIn at 2.25 Å beneath it as cut", "ScIn, with 2 In at 2.25 Å beneath it as cut"]}, "method": {"name": "r²SCAN on a slab", "program": "dft", "known_error": "In our r²SCAN tests, work functions were 0.2 eV too low on average and up to 0.7 (37 faces of 16 crystals), and five elements' mean surface energies within 21% of measurement; compounds' are untested."}, "notes": ["The surface stress is rough: in our test on one face of a metal, it went from 0.8 to 1.9 N/m with the mesh and the thickness.", "The cut breaks 19.8 In–In (3.18 Å) and 19.8 Sc–In (3.18 Å) bonds per nm², for the two new faces together.", "The slab's two sides differ, so its energy and stress are their means, and any pair of numbers is in the order of the terminations.", "The slab is bare and stoichiometric. A learned potential (PET-OMat) chose its cut and starting positions, from which r²SCAN relaxed it, with its middle held. A reconstruction may have been missed, and no other thickness was tried."], "structure": {"cell": {"a": 4.491}, "sites": [["Sc", "1a", 0, 0, 0], ["In", "3c", 0, 0.5, 0.5]], "relaxed_in": "r²SCAN", "starting_structure": "a measured one from the Crystallography Open Database", "slab": {"atoms": 12, "thickness_A": 13.5, "surface_cell": {"a": 4.49, "b": 4.49, "gamma": 90.0}}}, "values": {"mean_surface_energy_J_per_m2": 0.79, "work_function_eV": [4.27, 3.74], "mean_tensile_surface_stress_averaged_over_directions_N_per_m": 2.2, "outer_atoms_move_out_from_slab_middle_A": [{"In": 0.13}, {"Sc": -0.15, "In": 0.18}]}, "ground_state": {"method": "r²SCAN", "program": "dft", "energy_above_hull_meV_per_atom": 0, "magnetic_order": "none"}, "run_times": {"this_property": ["The learned potential PET-OMat, first guess at the structure, which DFT may not use (4 atoms): 9 s on 4 vCPUs (AMD EPYC).", "The learned potential PET-OMat, screening and relaxations of candidate slabs, 3 runs (at most 112 atoms): from 19 s (1 face) to 56 s (9 faces) on 16 vCPUs (Intel Xeon), summing to 1.7 min.", "r²SCAN relaxation in a fixed cell, 5 runs (cell with vacuum): from 15 s (12 atoms, 81 k-points, 4 steps) to 63 s (40 atoms, 30 k-points, 5 steps) on 16 vCPUs (AMD EPYC), summing to 3.2 min.", "r²SCAN single point, 4 runs (cell with vacuum): from 15 s (24 atoms, 81 k-points) to 47 s (40 atoms, 63 k-points) on 16 vCPUs (AMD EPYC), summing to 2.2 min.", "r²SCAN single point, 5 runs: from 17 s (4 atoms, 2,535 k-points) to 69 s (8 atoms, 1,323 k-points) on 4 vCPUs (AMD EPYC), summing to 3.3 min.", "Together these used 2.1 vCPU-hours.", "These runs were for 5 cuts of its faces together."]}}